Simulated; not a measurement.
{"step": "N2H4* → NH2NH* + H*", "covered_by": "F*, 12 in the cell, or 11.8 a nm²", "face": "Ru(0001)", "about": "Part of a network of reactions for the thermal atomic layer deposition of Ru on itself. The slab was cut from the crystal at rev-vdW-DF2's lattice (a = 2.711, c = 4.276 Å), and is 6.4 Å thick, with its lowest 50% of atoms held. In rev-vdW-DF2's tests of this slab with Cl, CO and an adatom, a finer k-mesh than the energies' moved an energy of adsorption by up to 0.01 eV (0.5%), a wider cell (where the site was the same) by 0.01 eV (0.6%), and more held layers by 0.07 eV (3.3%), where the percentages are of those energies' mean size.", "method": "Plane-wave PAW DFT in our DFT code. rev-vdW-DF2 made the structures and vibrations, from starts that learned potentials proposed, and r²SCAN+rVV10, optB88-vdW and RPBE are single points on those structures. optB88-vdW is close kin to rev-vdW-DF2, so their agreement shows little. RPBE has no dispersion, so it binds large fragments too weakly, to the slab and to each other. A star marks what is adsorbed. Energies are electronic, with no zero-point energy unless they say so. PET-MAD ran with D3 dispersion. The slab is Ru64, with its lowest 32 atoms held, in a cell of 1.02 nm² by 22.5 Å, with a dipole correction. Its k-mesh is 2×2 shifted for structures and 3×3 shifted for energies, which are extrapolated from a Gaussian smearing of 0.2 eV. Each energy had a search for lower electronic states. rev-vdW-DF2's also tested for a magnet, and the other methods have spin only where it found one. In a bond or a structure the slab's atoms are marked (s) and the layer's (l), and z is from the slab's highest atom under the layer alone. Atoms count as bonded within 1.22 times the sum of their covalent radii plus 0.1 Å, and hollows of different stacking aren't told apart. Wavenumbers are with the slab held still, so by the reduced mass the stretch of a bond to one of its atoms is too low, by up to about half where that atom is much the lighter. The layer is held still too, so the stretch of a heavy atom's bond to one of its light atoms can be several times too low. The layer's copies are spectators, and whatever the equation names is added to them. Every structure has that same count, which stay whole on the slab but are arranged anew, and its energy is taken against the layer alone, as its own search arranged it, which needn't be the lowest way. What is added can squeeze the spectators into the rest of a small cell, which can cost more than on a wide face at this coverage. Only a metal atom that is added, bare or in a complex, may bond to spectators, and not if one of its ligands is their like. Any other bond to one counts as another species, and so as another step. Whether such a layer would form, or last at a process's temperature, isn't tested here. Each reactant and product is at its lowest found, in a cell of its own with the whole layer.", "the_layer_alone_in_rev-vdW-DF2": {"copies_by_their_bonds": {"F to 3 Ru": 8, "F to 1 Ru": 4}}, "search": "The learned potential PET-MAD began 18 scans and 40 guesses with the bonds half made, tried tops in 64 further arrangements of the spectators, and refined the lowest. DFT tried 2 of its lowest paths, and a lower one may exist. Moves between sites, of the spectators too, are taken to be faster than the step.", "known_errors": ["Against 15 barriers of small molecules on Ru, Rh, Ir and NiAl, derived from measurements (three are those of functionals that match molecular beams, one of them RPBE), the mean absolute error was 0.41 eV (46% of the mean size) in rev-vdW-DF2, 0.50 (55%) in r²SCAN+rVV10, 0.35 (39%) in optB88-vdW and 0.16 (18%) in RPBE. On average rev-vdW-DF2 put the 7 from the gas 0.56 eV (77%) too low, the 5 splittings on the surface 0.29 eV (31%) too low and the 3 recombinations 0.28 eV (22%) too high. In rev-vdW-DF2, 29 differences between them of over 0.2 eV (0.87 on average) were 58% off, and 86% had the right sign. So rev-vdW-DF2 missed our pass mark (0.2 eV and 25%, with differences under 50% off and 85% right in sign). RPBE met it. Trends between faces are barely tested. No measured case had a halogen, a precursor or a large ligand, or was on Mo or a silicide.", "That check is of clean faces. Among spectators only two values were checked, water's binding among O on Ru and CO's barrier to burning among O on Rh (with 0.44 of a layer, against the measured 0.5), and the mean absolute error was 0.18 eV (20% of the mean size) in rev-vdW-DF2, 0.33 (37%) in r²SCAN+rVV10, 0.18 (21%) in optB88-vdW and 0.27 (30%) in RPBE. These are too few for a pass.", "A lower arrangement may exist. A fragment that is no step's reactant has seldom had such a start.", "Of 161 random states and tops on covered faces, a search twice as long from another seed found one lower by over 0.1 eV for 29 (18%), by 1.12 eV at most, and only a higher one for 25. It found one for 1 of the 2 that had none.", "In 14 random cases with no spin in the narrower cells, VASP's r²SCAN+rVV10 gave the saddles' heights over their two ends within 0.008 eV of this program's on average (1.0% of their mean size), and 0.04 eV at worst."], "outcome": "The top is a saddle that was converged on DFT's forces, with a negative curvature along its mode. DFT relaxations from its two sides gave the structures before and after it. Those could stop at 0.05 eV/Å, so either may be a shelf and no true minimum.", "top_above_the_reactants_eV": {"covered": {"rev-vdW-DF2": 2.31, "r²SCAN+rVV10": 2.49, "optB88-vdW": 2.35, "RPBE": 2.36, "range": "0.18 eV, 8% of their mean size (0.18 eV without RPBE)"}, "clean": {"rev-vdW-DF2": 0.86, "r²SCAN+rVV10": 0.93, "optB88-vdW": 0.9, "RPBE": 0.92}}, "top_above_the_free_molecule_eV": {"covered": {"rev-vdW-DF2": -0.78, "r²SCAN+rVV10": -0.77, "optB88-vdW": -0.68, "RPBE": 0.56, "range": "1.34 eV, 192% of their mean size (0.10 eV without RPBE)", "signs": "differ, but only by RPBE's"}, "clean": {"rev-vdW-DF2": -0.87, "r²SCAN+rVV10": -0.98, "optB88-vdW": -0.78, "RPBE": 0.13}}, "top_above_the_products_eV": {"covered": {"rev-vdW-DF2": 1.27, "r²SCAN+rVV10": 1.41, "optB88-vdW": 1.19, "RPBE": 1.19, "range": "0.22 eV, 17% of their mean size (0.22 eV without RPBE)"}, "clean": {"rev-vdW-DF2": 1.6, "r²SCAN+rVV10": 1.74, "optB88-vdW": 1.58, "RPBE": 1.53}}, "reaction_energy_eV": {"covered": {"rev-vdW-DF2": 1.04, "r²SCAN+rVV10": 1.08, "optB88-vdW": 1.16, "RPBE": 1.17, "range": "0.13 eV, 12% of their mean size (0.12 eV without RPBE)", "signs": "agree"}, "clean": {"rev-vdW-DF2": -0.74, "r²SCAN+rVV10": -0.81, "optB88-vdW": -0.68, "RPBE": -0.61}}, "rise_of_the_top_from_the_clean_face_eV": {"rev-vdW-DF2": 0.09, "r²SCAN+rVV10": 0.21, "optB88-vdW": 0.1, "RPBE": 0.43, "range": "0.34 eV, 164% of their mean size (0.12 eV without RPBE)", "signs": "agree"}, "rates": {"about": "By transition-state theory, at kT/h over the highest in free energy of the top and the two sides, with no tunnelling, diffusion or count of equivalent paths. Where two fragments meet, a constant is per site, and is to be multiplied by both coverages. The adsorbate's atoms vibrate harmonically on a rigid slab, with imaginary modes and those under 50 cm⁻¹ raised to that, which understates the entropy of what is loosely bound. They leave out the layer's own vibrations and the entropy of its arrangements.", "°C": [200, 300, 400], "forward": {"rev-vdW-DF2_zero_point_change_to_the_top_eV": -0.21, "rev-vdW-DF2_prefactor_over_the_top_at_300_°C_per_s": "1.2e+13", "log10_rate_constant_per_s": {"rev-vdW-DF2": [-9.4, -5.4, -2.5], "r²SCAN+rVV10": [-11.3, -7.0, -3.9], "optB88-vdW": [-9.8, -5.7, -2.9], "RPBE": [-9.9, -5.9, -3.0], "range": [1.9, 1.6, 1.4], "range_without_RPBE": [1.9, 1.6, 1.4]}}, "backward": {"rev-vdW-DF2_zero_point_change_to_the_top_eV": -0.04, "rev-vdW-DF2_prefactor_over_the_top_at_300_°C_per_s": "1.5e+13", "log10_rate_constant_per_s": {"rev-vdW-DF2": [0.0, 2.3, 4.0], "r²SCAN+rVV10": [-1.6, 1.0, 2.9], "optB88-vdW": [0.8, 3.1, 4.6], "RPBE": [0.8, 3.0, 4.6], "range": [2.4, 2.1, 1.7], "range_without_RPBE": [2.4, 2.1, 1.7]}}, "from_the_gas": {"about": "Of an ideal gas that is trapped at every collision, and then either leaves or takes this step, on 15 sites a nm². It assumes a free way to where the path begins, which may be a ready hole in the layer, so the real chance may be orders of magnitude lower.", "collisions_per_site_and_s_at_10_Pa": [14000.0, 13000.0, 12000.0], "log10_chance_per_collision_if_the_way_in_is_free": {"rev-vdW-DF2": [0.0, 0.0, 0.0], "r²SCAN+rVV10": [0.0, 0.0, 0.0], "optB88-vdW": [0.0, 0.0, -0.1], "RPBE": [-10.1, -9.2, -8.5], "range": [10.1, 9.2, 8.5], "range_without_RPBE": [0.0, 0.0, 0.1]}}}, "in_rev-vdW-DF2": {"apart": {"N2H4*": "N to 1 Ru (×2)", "H*": "H to 3 Ru", "NH2NH*": "N to 2 Ru; N to 1 Ru"}, "along_the_path": {"before": {"eV_against_the_top_on_the_structures_mesh": -2.04, "parting_N1–H3_Å": 1.04, "bonded": "N to 1 Ru (×2)"}, "top": {"eV_against_the_top_on_the_structures_mesh": 0.0, "parting_N1–H3_Å": 1.5, "bonded": "N to 2 Ru; H to 1 Ru; N to 1 Ru"}, "after": {"eV_against_the_top_on_the_structures_mesh": -0.81, "parting_N1–H3_Å": 2.6, "bonded": "N to 2 Ru; H to 2 Ru; N to 1 Ru"}}, "at_the_top": {"bonds_to_the_slab_Å": {"N1–Ru(s)": [2.12, 2.27], "H3–Ru(s)": [1.69], "N4–Ru(s)": [2.15]}, "own_bonds_Å": {"N1–H2": 1.03, "N1–N4": 1.43, "N4–H5": 1.03, "N4–H6": 1.04}, "bader_charge_e": 0.27, "bader_charges_e": {"N1": -0.62, "H2": 0.45, "H3": 0.18, "N4": -0.69, "H5": 0.46, "H6": 0.49}, "work_function_eV": {"the_layer_alone": 7.5, "with_it": 6.78}, "wavenumbers_cm-1": "1166i 213 258 294 427 503 652 738 870 977 1048 1226 1264 1525 1725 3081 3269 3308", "to_the_nearest_spectators_Å": ["H6–F(l) 1.77", "H5–F(l) 1.98", "H3–F(l) 2.49"], "structure_Å": "N1 0.00 0.00 1.71; H2 -0.11 0.62 2.53; H3 1.48 0.14 1.60; N4 -0.09 -1.41 1.97; H5 -0.96 -1.66 2.47; H6 0.79 -1.78 2.40; Ru(s) -1.50 0.38 0.03; Ru(s) 1.14 0.36 -0.04; Ru(s) -0.19 -1.95 -0.11; F(l) 2.48 -1.90 1.92; F(l) -2.12 -3.06 1.70; F(l) 3.91 0.60 1.87"}}, "doubts": ["The barrier to getting through the layer from the gas has no estimate here, and may be what limits this step."], "run_times": ["a search for a fragment's layers with the learned potential PET-MAD (88 atoms): 1,569 s on 16 vCPUs (AMD EPYC).", "anneals by molecular dynamics, and relaxations with a learned potential, and not DFT (76 atoms): 120 s on one shared H100.", "relaxations with a learned potential, and not DFT (76 atoms): 2 s on one shared H100.", "rev-vdW-DF2 relaxation of a slab in our DFT code, 4 runs (76 atoms): 44 to 110 s each on 16 vCPUs (AMD EPYC).", "rev-vdW-DF2 single point on a slab in our DFT code, with a search for lower electronic states, 3 runs (76 to 82 atoms): 32 to 623 s each on 16 vCPUs (AMD EPYC, Intel Xeon).", "a search for a fragment's poses with the learned potential PET-MAD (70 atoms): 143 s on 16 vCPUs (AMD EPYC).", "a search for a step's saddles with the learned potential PET-MAD, 2 runs (70 to 82 atoms): 1,416 to 2,531 s each on 16 vCPUs (AMD EPYC, Intel Xeon).", "a search for a fragment's poses among spectators with the learned potential PET-MAD (82 atoms): 306 s on 16 vCPUs (AMD EPYC).", "rev-vdW-DF2 search for a saddle and its ends in our DFT code, with the learned potential PET-MAD choosing the steps (82 atoms): 469 s on 16 vCPUs (AMD EPYC).", "r²SCAN+rVV10 single point on a slab in our DFT code, with a search for lower electronic states, 2 runs (76 to 82 atoms): 122 to 229 s each on 16 vCPUs (AMD EPYC, Intel Xeon).", "optB88-vdW single point on a slab in our DFT code, with a search for lower electronic states, 2 runs (76 to 82 atoms): 39 to 128 s each on 16 vCPUs (AMD EPYC, Intel Xeon).", "RPBE single point on a slab in our DFT code, with a search for lower electronic states, 2 runs (76 to 82 atoms): 35 to 75 s each on 16 vCPUs (AMD EPYC, Intel Xeon).", "rev-vdW-DF2 force constants of an adsorbate by finite differences in our DFT code (82 atoms): 929 s on 16 vCPUs (Intel Xeon)."]}